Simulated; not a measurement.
{"formula": "FePd5Se", "space_group": "P4/mmm", "property": "magnetocrystalline anisotropy and orbital moments", "method": {"name": "r²SCAN with spin–orbit coupling, in the projected form, by second variation, summed by tetrahedra", "program": "dft", "known_error": "On 20 ferromagnetic metals in our tests, given their measured structures and orders, it had the measured easy direction for 16 and the anisotropy constant within a factor of two for 10, but another order can reverse its sign. r²SCAN has no unique form for spins that can tilt. On 60 random magnets with small cells, in the DFT code but with smearing, older PAW data and coarser k-meshes, the spin–orbit part in its multicollinear form, which we trust less, differed from the projected form's by a median of 21%, and had the other sign for 6. In the projected form, second variation came within 10% of self-consistent runs for 56 of the 58 of those that had both."}, "notes": ["The anisotropy is for 0 K, and includes the dipolar energy. We haven't tested the orbital moments against measurements.", "An element's sites are numbered as they come in the structure.", "The remaining notes are on the crystal's structure and ground state.", "r²SCAN can give a metal moments that are too large, or that the real one lacks, and can choose the wrong order."], "values": {"anisotropy_constant_MJ_per_m3": -0.55, "anisotropy_energy_meV_per_magnetic_atom": -0.38, "easy_plane_at_right_angles_to": "c", "direction_is_clear_of_the_k_point_error": true, "orbital_moments_μB": {"spins along c": {"Fe": 0.069, "Pd1": 0.024, "Pd2": 0.016}, "spins along a": {"Fe": 0.064, "Pd1": 0.018, "Pd2": 0.02}}}, "structure": {"cell": {"a": 3.95, "c": 7.051}, "sites": [["Fe", "1a", 0, 0, 0], ["Pd", "1c", 0.5, 0.5, 0], ["Pd", "4i", 0, 0.5, 0.2669], ["Se", "1d", 0.5, 0.5, 0.5]], "relaxed_in": "r²SCAN", "starting_structure": "a calculated one from the Alexandria database"}, "ground_state": {"method": "r²SCAN", "program": "dft", "energy_above_hull_meV_per_atom": 29, "magnetic_order": "antiferromagnetic"}, "notes_on_the_results": {"notes": ["In the calculated order, spins are parallel out to 5.59 Å, and opposed in all of the Fe–Fe pairs at 7.05 Å and in none at 7.90 Å. The real crystal's pattern can be another.", "Spin–orbit coupling is added to the collinear state by second variation. In r²SCAN the spin moments within atomic spheres are Fe ±3.64, Pd1 ±0.22, Pd2 ±0.17 μB.", "The spins lie in the plane at right angles to c. Along c they cost 0.378 meV per magnetic atom more, so K = −0.55 MJ/m³, to within about 0.03 from the k-points and how they are summed.", "In meV per magnetic atom, the energy along a less that along c is made of −0.256 from spin–orbit coupling in second variation with smearing, −0.022 from removing the smearing and −0.100 from the dipolar fields between the atoms (without a sample's shape). Half the change in each element's spin–orbit energy is Fe +0.165, Pd −0.450, Se +0.030. That splits what two elements cause together equally between them, and would add up to the first part if second order were exact.", "Orbital moments are means over a site's atoms, projected on orthogonalised (Löwdin) atomic orbitals, in second variation, and positive where parallel to the atom's spin.", "The dipolar part is summed over the spin density of the run without spin–orbit coupling. It leaves out each atom's field on itself, taking an atom to be all the points that lie nearest to it.", "In its projected form, r²SCAN sees the spin density only along the direction that is being tested, so a tilt of the spins away from that direction has no exchange field.", "The finest k-mesh has 1,600 points. The directions' energies are summed on it by tetrahedra, which have no smearing but converge more slowly with the k-mesh. The density, the spin and orbital moments and the elements' shares have a Gaussian smearing of 0.1 eV. The PAW data and the cutoff, of 561 eV, are the defaults of the DFT code."]}, "run_times": {"this_property": ["r²SCAN single point (14 atoms, 200 k-points, spin-polarised): 18 s on 8 vCPUs (Intel Xeon).", "NumPy and SciPy, dipolar sum over the spin density: 4 s on 8 vCPUs (Intel Xeon).", "r²SCAN single point with force-theorem magnetic anisotropy, continued from the converged state (14 atoms, 200 k-points, 1,600-point k-mesh for the non-self-consistent bands, spin-polarised): 3.5 min on 8 vCPUs (Intel Xeon).", "Together these used 31 vCPU-minutes."]}}